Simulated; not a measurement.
{"formula": "Rb2ThMo3O12", "space_group": "C2/c", "property": "electric field gradients and quadrupole couplings", "method": {"name": "r²SCAN", "program": "dft", "known_error": "In our tests on 74 crystals, 83 quadrupole couplings of various elements lay typically 10% from the measured ones, and within 25% four times in five, though small ones can be far off."}, "notes": ["The gradients are for atoms at rest. Vzz is the tensor's principal value of largest size. A coupling is the size of eQVzz/h, for the isotope's tabulated quadrupole moment Q (Stone, IAEA, INDC(NDS)-0833, 2021). A site's number counts its element's sites in the structure's order.", "Spin–orbit coupling is left out, which can move the gradients at and beside Th. In our tests it moved some heavy elements' by next to nothing, and Bi's in Bi₂Se₃ by over half.", "We haven't compared a gradient at Th with measurement, so the known error doesn't cover it.", "The remaining notes are on the crystal's structure and ground state.", "In a wide-gap oxide of Ti, V, Nb, Ta, Mo or W, the gap in r²SCAN is typically 0 to 15% below the measured edge of absorption, by our tests."], "caution": "Some of these results are doubtful; see the notes after them.", "structure": {"cell": {"a": 18.274, "b": 12.514, "c": 5.38, "beta": 104.75}, "sites": [["Rb", "8f", 0.1676, 0.122, 0.4299], ["Th", "4e", 0, 0.3754, 0.25], ["Mo", "4e", 0, 0.8476, 0.25], ["Mo", "8f", 0.1518, 0.3958, 0.8938], ["O", "8f", 0.0392, 0.2338, 0.5345], ["O", "8f", 0.0713, 0.4603, 0.6476], ["O", "8f", 0.0723, 0.072, 0.9211], ["O", "8f", 0.1056, 0.3203, 0.0951], ["O", "8f", 0.2017, 0.3071, 0.7581], ["O", "8f", 0.2148, 0.4777, 0.1068]], "relaxed_in": "r²SCAN", "starting_structure": "a measured one from the Crystallography Open Database"}, "values": {"sites": {"Rb": {"Vzz_1e21_V_per_m2": 3.15, "asymmetry": 0.75, "Vzz_axis": "at 90° to its shortest bond (to O)", "isotope": "87Rb", "quadrupole_coupling_size_MHz": 10.2, "highest_NQR_line_MHz": 5.54}, "Th": {"Vzz_1e21_V_per_m2": 16.1, "asymmetry": 0.97, "isotope": "229Th", "quadrupole_coupling_size_MHz": 1209, "highest_NQR_line_MHz": 322}, "Mo1": {"Vzz_1e21_V_per_m2": -3.12, "asymmetry": 0.21, "isotope": "95Mo", "quadrupole_coupling_size_MHz": 1.66, "highest_NQR_line_MHz": 0.494}, "Mo2": {"Vzz_1e21_V_per_m2": -6.92, "asymmetry": 1.0, "isotope": "95Mo", "quadrupole_coupling_size_MHz": 3.68, "highest_NQR_line_MHz": 0.974}, "O1": {"Vzz_1e21_V_per_m2": 3.46, "asymmetry": 0.65, "isotope": "17O", "quadrupole_coupling_size_MHz": 2.14, "highest_NQR_line_MHz": 0.601}, "O2": {"Vzz_1e21_V_per_m2": 3.69, "asymmetry": 0.29, "isotope": "17O", "quadrupole_coupling_size_MHz": 2.29, "highest_NQR_line_MHz": 0.675}, "O3": {"Vzz_1e21_V_per_m2": -2.31, "asymmetry": 0.28, "isotope": "17O", "quadrupole_coupling_size_MHz": 1.43, "highest_NQR_line_MHz": 0.422}, "O4": {"Vzz_1e21_V_per_m2": -3.04, "asymmetry": 0.9, "isotope": "17O", "quadrupole_coupling_size_MHz": 1.88, "highest_NQR_line_MHz": 0.505}, "O5": {"Vzz_1e21_V_per_m2": -2.14, "asymmetry": 0.14, "isotope": "17O", "quadrupole_coupling_size_MHz": 1.32, "highest_NQR_line_MHz": 0.395}, "O6": {"Vzz_1e21_V_per_m2": -2.41, "asymmetry": 0.63, "isotope": "17O", "quadrupole_coupling_size_MHz": 1.49, "highest_NQR_line_MHz": 0.419}}}, "ground_state": {"method": "r²SCAN", "program": "dft", "energy_above_hull_meV_per_atom": 0, "magnetic_order": "none"}, "notes_on_the_results": {"notes": ["Where the asymmetry is near 1, Vzz's sign and axis say little."]}, "run_times": {"this_property": ["r²SCAN single point with electric field gradients (36 atoms, 60 k-points): 20 s on 16 vCPUs (AMD EPYC)."]}}